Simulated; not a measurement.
{"formula": "FeSn2(BO3)2", "space_group": "C2/m", "property": "refractive index and optical absorption", "method": {"name": "r²SCAN+U+rVV10 by independent particles, moved to HSE06's gap, without excitons, local fields, phonons or spin–orbit coupling", "program": "dft", "known_error": "We have no test on magnets, and in our tests on 54 other crystals with direct gaps over 1.2 eV, it missed the refractive index measured below the gap by 3% on average."}, "notes": ["Those differ slightly, which adds to the error of any difference between the runs, and can by itself fail a check.", "In a magnet one shift for all transitions is crude, and those within an ion's own shell, which colour many such crystals, are missing. Local fields would lower the index and the absorption most for light polarised perpendicular to its layers. In our tests on four layered semiconductors, that index less the one within the layers was 0.2 to 0.6 too high, so a large birefringence may be half the real one, and a small one many times too small or of the wrong sign.", "The onsets share the error of HSE06's gap. In our tests on 44 magnetic insulators of 3d metals, HSE06 missed the measured gap, mostly an edge of absorption, by 0.7 eV on average, and was usually too wide.", "The remaining notes are on the crystal's structure and ground state.", "In our tests on oxides, the gap in r²SCAN with a U missed measured ones by 0.5 eV on average, and was about as often too wide as too narrow.", "r²SCAN+U+rVV10 can choose the wrong magnetic order, or give one to a crystal that really has none."], "caution": "Some of these results are doubtful; see the notes after them.", "structure": {"cell": {"a": 8.021, "b": 5.64, "c": 6.283, "beta": 96.93}, "sites": [["Fe", "2a", 0, 0, 0], ["Sn", "4i", 0.2901, 0, 0.6714], ["B", "4i", 0.3982, 0, 0.1517], ["O", "4i", 0.2568, 0, 0.0064], ["O", "8j", -0.0192, 0.2938, 0.2241]], "relaxed_in": "r²SCAN+U+rVV10 (U = 2.5 eV on Fe)", "starting_structure": "a calculated one from the Open Quantum Materials Database"}, "values": {"refractive_index_at_long_wavelengths": 2.17, "electronic_permittivity": 4.7, "refractive_index_at_589_nm": 2.34, "refractive_index_at_589_nm_by_polarisation": {"at 36° from a": 2.16, "at 43° from c": 2.23, "along b": 2.62}, "birefringence_at_long_wavelengths": 0.232, "birefringence_at_589_nm": 0.46, "abbe_number": null, "onset_of_direct_absorption_at_1_per_μm_eV": 2.34, "onset_above_band_gap_eV": 0.44, "onset_of_direct_absorption_at_10_per_μm_eV": 3.29, "direct_absorption_at_589_nm_per_μm": 0.38, "efficiency_of_an_ideal_solar_cell_0.5_μm_thick_by_direct_absorption_percent": 14.3}, "ground_state": {"method": "r²SCAN+U+rVV10", "program": "dft", "energy_above_hull_meV_per_atom": 152, "magnetic_order": "antiferromagnetic"}, "notes_on_the_results": {"notes": ["Every transition is moved up by 0.39 eV, which makes the least direct gap 1.96 eV, as in HSE06. The band gap in HSE06 is 1.90 eV, and without phonons nothing is absorbed between the two.", "The transition across r²SCAN+U+rVV10's least direct gap is forbidden or nearly so: its Kane energy 2|p|²/m is under 0.01 eV. The first transition at that point whose mean Kane energy is 1 eV or more lies 0.62 eV higher.", "Direct absorption that is under 1 per μm, but can still matter in a thick piece, begins at the least direct gap of 1.96 eV.", "Some polarisation reaches 1 per μm at 2.11 eV, and each has done so by 3.23 eV. But they don't all reach it at once until 3.47 eV.", "Up to 9 eV, the mean ε₂, smoothed, has peaks of 4.2 at 4.3 eV, 4.0 at 5.8 eV and 4.3 at 7.4 eV.", "Light of 589 nm lies above the direct gap, so the index there is the real part of a complex one, which we haven't tested and which can change fast with the wavelength. The mean index rises by 0.1700 from 656 to 486 nm, for an Abbe number of 7.9, which doesn't count, since the crystal absorbs at or near those wavelengths.", "Sunlight (AM1.5G) offers 17.0 mA/cm² above the band gap of 1.90 eV, of which a film 500 nm thick on a mirror, with no reflection at its front, absorbs 9.8 by direct transitions. With only the radiative loss of a perfect absorber with that gap, a film's efficiency would be 14.3%.", "The remaining notes are on the crystal's structure and ground state.", "The crystal's relaxation moved far from the starting structure."]}, "run_times": {"this_property": ["HSE06 single point with band energies (22 atoms, 40 k-points, bands at 6 k-points, spin-polarised): 2.3 min on 16 vCPUs (AMD EPYC).", "PBEsol+U single point, 2 runs (22 atoms, 12 k-points, spin-polarised): 16 to 19 s each on 4 vCPUs (AMD EPYC).", "PBEsol+U search for the lowest filling of the orbitals (22 atoms, 12 k-points, spin-polarised, light settings): 27 s on 4 vCPUs (AMD EPYC).", "HSE06 single point with band energies (22 atoms, 40 k-points, bands at 6 k-points, spin-polarised): 14 min on 16 vCPUs (AMD EPYC).", "r²SCAN+U+rVV10 single point with independent-particle optics, 2 runs (22 atoms, 144 k-points, spin-polarised): 52 s (1 k-point for the optics, 41 empty bands) and 22 min (73 empty bands) on 16 vCPUs (AMD EPYC).", "Together these used 10 vCPU-hours."]}}